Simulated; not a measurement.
{"formula": "CaMo2O4", "space_group": "Cm", "property": "Bader charges", "method": {"name": "r²SCAN+U (U = 2.7 eV on Mo), with Bader's analysis of the density", "program": "our DFT code", "known_error": "In our tests on over 100 crystals, our DFT code's and VASP's mean charges of an element differed by 0.01 e in the median, and by about 0.3 e at most, in perchlorates, where our DFT code's match a calculation with all the electrons."}, "notes": ["Sites are numbered by element in the order of the structure's list, and are given only where an element's atoms differ by 0.05 e or more.", "A Bader charge is not an oxidation state: in a salt it's usually smaller, and in an alloy it also counts how the atoms share the space.", "Our own script averages the atoms' charges, and gives any maximum of the density on a bond between two like atoms of a non-metal or metalloid to those atoms.", "The remaining notes are on the crystal's structure and ground state.", "The gap in r²SCAN+U may be too narrow, but a U on Mo or W can also open a gap in a crystal that is really a metal.", "r²SCAN+U can choose the wrong magnetic order, or give one to a crystal that really has none."], "caution": "The crystal's structure or ground state is in some doubt; see the notes after the results.", "values": {"mean_charges_e": {"Ca": 1.58, "Mo": 1.89, "O": -1.34}, "charges_of_unlike_sites_e": {"Ca1": 1.5, "Ca2": 1.6, "Ca3": 1.6, "Ca4": 1.6, "Ca5": 1.59, "Ca6": 1.6, "Mo1": 1.87, "Mo2": 1.88, "Mo3": 1.94, "Mo4": 1.89, "Mo5": 1.89, "Mo6": 1.87, "Mo7": 1.89, "Mo8": 1.88, "Mo9": 1.87, "O1": -1.33, "O2": -1.34, "O3": -1.34, "O4": -1.33, "O5": -1.34, "O6": -1.34, "O7": -1.31, "O8": -1.34, "O9": -1.31, "O10": -1.35, "O11": -1.36, "O12": -1.35, "O13": -1.36, "O14": -1.33, "O15": -1.33, "O16": -1.33, "O17": -1.34, "O18": -1.35}, "mean_basin_volumes_Å3": {"Ca": 11.8, "Mo": 12.7, "O": 13.0}}, "structure": {"cell": {"a": 10.279, "b": 6.801, "c": 15.698, "beta": 77.04}, "sites": [["Ca", "2a", 0, 0, 0], ["Ca", "2a", 0.0331, 0, 0.6237], ["Ca", "2a", 0.0341, 0, 0.3769], ["Ca", "2a", 0.3461, 0, 0.7173], ["Ca", "2a", 0.6826, 0, 0.0438], ["Ca", "2a", 0.6966, 0, 0.2903], ["Mo", "2a", 0.1993, 0, 0.1689], ["Mo", "2a", 0.3673, 0, 0.3341], ["Mo", "2a", 0.2981, 0, 0.9822], ["Mo", "2a", 0.5326, 0, 0.5002], ["Mo", "2a", 0.6945, 0, 0.6657], ["Mo", "2a", 0.8466, 0, 0.8365], ["Mo", "4b", 0.093, 0.2555, 0.8354], ["Mo", "4b", 0.2846, 0.25, 0.5], ["Mo", "4b", 0.4463, 0.2534, 0.1686], ["O", "2a", -0.003, 0, 0.2399], ["O", "2a", 0.1812, 0, 0.888], ["O", "2a", 0.2042, 0, 0.4454], ["O", "2a", 0.4016, 0, 0.0911], ["O", "2a", 0.3291, 0, 0.574], ["O", "2a", 0.5285, 0, 0.2193], ["O", "2a", 0.5279, 0, 0.7724], ["O", "2a", 0.7369, 0, 0.4278], ["O", "2a", 0.6464, 0, 0.9058], ["O", "2a", 0.8643, 0, 0.555], ["O", "2a", 0.8489, 0, 0.1258], ["O", "2a", 1.0505, 0, 0.7633], ["O", "4b", 0.1386, 0.187, 0.0754], ["O", "4b", 0.1005, 0.3081, 0.5894], ["O", "4b", 0.2811, 0.3088, 0.7471], ["O", "4b", 0.2663, 0.1894, 0.2601], ["O", "4b", 0.4686, 0.19, 0.4072], ["O", "4b", 0.3985, 0.2701, 0.9252]], "relaxed_in": "r²SCAN+U (U = 2.7 eV on Mo)", "starting_structure": "a calculated one from the Materials Project"}, "ground_state": {"method": "r²SCAN+U", "program": "our DFT code", "energy_above_hull_meV_per_atom": 66, "magnetic_order": "ferrimagnetic"}, "notes_on_the_results": {"notes": ["The remaining notes are on the crystal's structure and ground state.", "The crystal's relaxation moved far from the starting structure.", "The crystal lies 66 meV per atom above another structure of this formula, one from the Materials Project in space group Pnma.", "A U works against bonds between atoms of Mo or W, and favours moments in their place. In this crystal, atoms of Mo or W have moments, and their polyhedra share edges or faces. Not all such neighbours really bond. But if these do, their moments, their couplings and the gap may be false, and a form with shorter bonds may be more stable. An oxide may also seem much more stable than it is: of 36 with such moments, the U lowered the energy above the hull in 28, and by over 100 meV per atom in 11."]}, "run_times": {"this_property": ["Our DFT code, r²SCAN+U single point with Bader charges (42 atoms, 72 k-points, spin-polarised): 3.0 min on 16 vCPUs (AMD EPYC)."]}}